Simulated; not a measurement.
{"formula": "KInS2", "space_group": "C2/c", "property": "an insulator's band gap by Slater's half-occupation idea, a semilocal stand-in for GW", "method": {"name": "the DFT-1/2 method, starting from the crystal as relaxed in r²SCAN+rVV10", "program": "VASP 6.6.1; Quantum ESPRESSO 7.5 for the free atoms' tabulated potentials", "run_in": "PBEsol-1/2", "in_general": "Ferreira, Marques and Teles's method (2008) adds to PBEsol the change in an atom's potential on losing half an electron, cut off to give the widest gap. It is self-consistent, without spin–orbit coupling. Against Tran and Blaha's measured gaps (2017), ours average 0.3 eV too wide for 32 semiconductors (at worst 1.0), and too narrow for five wide-gap oxides (0.5), seven wide-gap halides (1.0), and copper(I) oxide and halides (0.9). Quantum ESPRESSO's atomic code gives that change in the potential, and VASP the levels. Our own scripts trim the change, add it to the PAW data, choose the shells and radii, and find the band edges.", "caveats": ["Its base functional and its rule for d shells were kept here partly because the alternatives overshot measured gaps further, and this crystal may have been among those compared."]}, "structure": {"cell": {"a": 10.991, "b": 10.99, "c": 14.999, "beta": 101.72}, "sites": [["K", "8f", 0.0412, 0.1966, 0.3819], ["K", "8f", 0.2089, 0.4506, 0.1195], ["In", "8f", 0.0992, 0.1827, 0.6549], ["In", "8f", 0.1497, 0.4309, 0.8479], ["S", "4e", 0, 0.4336, 0.25], ["S", "4e", 0, 0.9536, 0.25], ["S", "8f", 0.0443, 0.3146, 0.9494], ["S", "8f", 0.2008, 0.0627, 0.5522], ["S", "8f", 0.2387, 0.1959, 0.2447]], "relaxed_in": "r²SCAN+rVV10", "starting_structure": "a measured one from the Crystallography Open Database"}, "values": {"band_gap_in_PBEsol-1/2_in_eV": 3.39, "excess_of_the_least_direct_gap_over_the_band_gap_in_PBEsol-1/2_in_eV": 0}, "notes_on_the_results": {"notes": ["Band gap in PBEsol-1/2, by VASP, on the structure that r²SCAN+rVV10 gave: 3.39 eV, direct, at Γ.", "In plain PBEsol, the valence top's projection on the atoms' orbitals is 92% S p. Half an electron was taken from S 3p.", "The radius was scanned on a coarser k-mesh, where plain PBEsol gives a gap of 2.09 eV. With S 3p's potential cut off at 1.57, 1.83 and 2.14 Å, the gap is 3.03, 3.34 and 3.33 eV, so 1.97 Å was taken, at the peak of a curve through those.", "With the correction, the projection is 94% S p at the valence top, and 42% In s, 22% S p, 22% S s and 11% K s at the conduction bottom.", "Band gap in r²SCAN+rVV10 itself, by our DFT code in the ground state: 2.66 eV, direct, at Γ."]}, "run_times": {"this_calculation": ["VASP, PBEsol-1/2 ground state and band-edge search, with the coarser runs that choose the correction (32 atoms, 16 k-points): 50 min on 16 vCPUs (AMD EPYC)."]}}